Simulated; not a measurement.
{"formula": "Gd3Au3Sb4", "space_group": "I-43d", "property": "band gap", "method": {"name": "HSE06, without phonons or spin–orbit coupling, but for the values that name the coupling", "program": "dft"}, "notes": ["Whether the gap is direct is judged in the zone of the magnetic cell, which is twice as large as the crystal's primitive cell and folds its bands.", "That is with the moments along c, and is only an estimate, since a magnet's band edges may be other states in the two methods.", "The remaining notes are on the crystal's structure and ground state.", "r²SCAN+rVV10 can choose the wrong magnetic order, or give one to a crystal that really has none."], "caution": "The crystal's structure or ground state is in some doubt; see the notes after the results.", "structure": {"cell": {"a": 9.905}, "sites": [["Gd", "12a", 0.375, 0, 0.25], ["Au", "12b", 0.875, 0, 0.25], ["Sb", "16c", 0.0871, 0.0871, 0.0871]], "relaxed_in": "r²SCAN+rVV10", "starting_structure": "a calculated one from the Materials Project"}, "values": {"band_gap_eV": 0.93, "gap_type": "indirect", "least_direct_gap_eV": 1.1, "band_gap_with_spin_orbit_eV": 0.83}, "ground_state": {"method": "r²SCAN+rVV10", "program": "dft", "energy_above_hull_meV_per_atom": 0, "band_gap_eV": 0.74, "band_gap_with_spin_orbit_eV": 0.64, "magnetic_order": "antiferromagnetic"}, "notes_on_the_results": {"notes": ["The gap with spin–orbit coupling is HSE06's, less the 0.10 eV that the coupling takes from the gap in r²SCAN+rVV10 on this structure.", "The remaining notes are on the crystal's structure and ground state.", "The ground state's band edges weren't searched for again with spin–orbit coupling, so its gap with that may be too wide."], "on_the_method": {"known_error": "In our tests on 27 semiconductors to which it gave under 1 eV, HSE06 missed the measured gap by 0.2 eV on average."}}, "run_times": {"this_property": ["HSE06 single point with band energies (40 atoms, 4 k-points, bands at 3 k-points, spin-polarised): 2.8 min on 32 vCPUs (AMD EPYC).", "PBEsol+U single point (40 atoms, 4 k-points, spin-polarised): 41 s on 4 vCPUs (AMD EPYC).", "HSE06 single point (40 atoms, 4 k-points, spin-polarised): 12 min on 32 vCPUs (AMD EPYC).", "Together these used 7.8 vCPU-hours."]}}